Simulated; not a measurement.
{"series": "β-Hydride elimination from OiPr in M(OMe)3(OiPr), in the gas", "what_changes": "the central atom, M", "about": "These values are gathered from the members' own records, and the series may have further members that aren't given here. A pair of members is compared in the methods that have both. The methods disagree on it if two put it in opposite orders, each by more than any stated margin, and it's otherwise too close to tell if one is within that margin. Signs are counted likewise. A percentage is null where the mean size is within the margin. Agreement between methods doesn't show that they're right.", "quantities": [{"quantity": "the reaction's enthalpy at 298 K, in kJ/mol", "methods_and_checks": ["Single points, in Gaussian bases, on PBE0-D3(BJ) structures, with shared vibrational and spin–orbit terms. CCSD(T) is in a triple-zeta basis, with MP2's correction to quadruple zeta. A member may never have been made. The check that follows covers only the members that are marked as within it. On 16 measured enthalpies of reductive elimination (of H2, CH4, SiH4 or a halogen, mostly from groups 13 and 14), ωB97M-V is off by a mean of 11 kJ/mol (3.7%), and passes the marks that were set beforehand."], "members": [{"member": "Ti(OMe)3(OiPr)", "ωB97M-V": 190.6, "PBE0-D3(BJ)": 202.0, "r²SCAN-D4": 205.6, "ωB97M(2)": 198.9, "CCSD(T)": 203.1}, {"member": "Zr(OMe)3(OiPr)", "ωB97M-V": 212.9, "PBE0-D3(BJ)": 218.5, "r²SCAN-D4": 216.2, "ωB97M(2)": 217.1, "CCSD(T)": 220.5}, {"member": "Hf(OMe)3(OiPr)", "ωB97M-V": 206.4, "PBE0-D3(BJ)": 211.5, "r²SCAN-D4": 210.5, "ωB97M(2)": 210.9, "CCSD(T)": 221.4}, {"member": "Si(OMe)3(OiPr)", "ωB97M-V": 172.7, "PBE0-D3(BJ)": 171.3, "r²SCAN-D4": 170.8, "ωB97M(2)": 170.3, "CCSD(T)": 175.7}], "agreement": {"margin": 4.0, "all methods": {"on_each_member's_sign": {"agree": 4, "disagree": 0}, "on_each_pair's_order": {"agree": 5, "disagree": 0, "too_close_to_tell": 1}}, "PBE0-D3(BJ) against ωB97M-V": {"on_each_member's_sign": {"agree": 4, "disagree": 0}, "on_each_pair's_order": {"agree": 6, "disagree": 0}, "mean_difference": 5.18, "mean_absolute_difference_as_percent_of_the_mean_size": 3.0, "mean_absolute_difference_in_changes_between_members_as_percent_of_their_mean_size": 28.5}, "r²SCAN-D4 against ωB97M-V": {"on_each_member's_sign": {"agree": 4, "disagree": 0}, "on_each_pair's_order": {"agree": 6, "disagree": 0}, "mean_difference": 5.12, "mean_absolute_difference_as_percent_of_the_mean_size": 3.1, "mean_absolute_difference_in_changes_between_members_as_percent_of_their_mean_size": 37.8}, "ωB97M(2) against ωB97M-V": {"on_each_member's_sign": {"agree": 4, "disagree": 0}, "on_each_pair's_order": {"agree": 6, "disagree": 0}, "mean_difference": 3.65, "mean_absolute_difference_as_percent_of_the_mean_size": 2.5, "mean_absolute_difference_in_changes_between_members_as_percent_of_their_mean_size": 23.8}, "CCSD(T) against ωB97M-V": {"on_each_member's_sign": {"agree": 4, "disagree": 0}, "on_each_pair's_order": {"agree": 5, "disagree": 0, "too_close_to_tell": 1}, "mean_difference": 9.52, "mean_absolute_difference_as_percent_of_the_mean_size": 4.9, "mean_absolute_difference_in_changes_between_members_as_percent_of_their_mean_size": 30.0}}}, {"quantity": "the saddle point's enthalpy over the separate reactants at 298 K, in kJ/mol", "methods_and_checks": ["Single points, in Gaussian bases, on PBE0-D3(BJ) structures, with shared vibrational and spin–orbit terms. CCSD(T) is in a triple-zeta basis, with MP2's correction to quadruple zeta. A member may never have been made. The check that follows covers only the members that are marked as within it. A check on 9 measured activation energies (of β-hydride elimination from alkyls of B, Al and Ga, and of the decay of SiH4, Si2H6 and GeH4) missed its marks, as only 5 gave a saddle in PBE0. With ωB97M-V added for such saddles, 9 of the same cases give one, and ωB97M-V is off by a mean of 10 kJ/mol (6.3%), and most on Si2H6, whose saddle lies under its products. Its changes between like molecules are 83% off, and too few are clear for a verdict."], "members": [{"member": "Ti(OMe)3(OiPr)", "note": "In enthalpy the saddle lies below the separate products, so parting those takes more than this barrier.", "ωB97M-V": 179.9, "PBE0-D3(BJ)": 190.7, "r²SCAN-D4": 183.3, "ωB97M(2)": 186.6, "CCSD(T)": 188.7}, {"member": "Zr(OMe)3(OiPr)", "note": "PBE0-D3(BJ) gave no saddle here that could be followed down to both sides, so for this barrier the structures and vibrations of the saddle and the reactants are ωB97M-V's. In enthalpy the saddle lies below the separate products, so parting those takes more than this barrier.", "ωB97M-V": 178.3, "PBE0-D3(BJ)": 182.9, "r²SCAN-D4": 171.3, "ωB97M(2)": 184.6, "CCSD(T)": 187.7}, {"member": "Hf(OMe)3(OiPr)", "note": "In enthalpy the saddle lies below the separate products, so parting those takes more than this barrier.", "ωB97M-V": 176.6, "PBE0-D3(BJ)": 183.9, "r²SCAN-D4": 175.0, "ωB97M(2)": 181.7, "CCSD(T)": 192.9}, {"member": "Si(OMe)3(OiPr)", "ωB97M-V": 288.9, "PBE0-D3(BJ)": 280.4, "r²SCAN-D4": 270.3, "ωB97M(2)": 292.4, "CCSD(T)": 298.8}], "agreement": {"margin": 4.0, "all methods": {"on_each_member's_sign": {"agree": 4, "disagree": 0}, "on_each_pair's_order": {"agree": 3, "disagree": 1, "too_close_to_tell": 2}}, "PBE0-D3(BJ) against ωB97M-V": {"on_each_member's_sign": {"agree": 4, "disagree": 0}, "on_each_pair's_order": {"agree": 3, "disagree": 0, "too_close_to_tell": 3}, "mean_difference": 3.55, "mean_absolute_difference_as_percent_of_the_mean_size": 3.8, "mean_absolute_difference_in_changes_between_members_as_percent_of_their_mean_size": 17.9}, "r²SCAN-D4 against ωB97M-V": {"on_each_member's_sign": {"agree": 4, "disagree": 0}, "on_each_pair's_order": {"agree": 3, "disagree": 0, "too_close_to_tell": 3}, "mean_difference": -5.95, "mean_absolute_difference_as_percent_of_the_mean_size": 3.7, "mean_absolute_difference_in_changes_between_members_as_percent_of_their_mean_size": 21.1}, "ωB97M(2) against ωB97M-V": {"on_each_member's_sign": {"agree": 4, "disagree": 0}, "on_each_pair's_order": {"agree": 3, "disagree": 0, "too_close_to_tell": 3}, "mean_difference": 5.4, "mean_absolute_difference_as_percent_of_the_mean_size": 2.6, "mean_absolute_difference_in_changes_between_members_as_percent_of_their_mean_size": 3.2}, "CCSD(T) against ωB97M-V": {"on_each_member's_sign": {"agree": 4, "disagree": 0}, "on_each_pair's_order": {"agree": 3, "disagree": 0, "too_close_to_tell": 3}, "mean_difference": 11.1, "mean_absolute_difference_as_percent_of_the_mean_size": 5.4, "mean_absolute_difference_in_changes_between_members_as_percent_of_their_mean_size": 6.8}}}]}